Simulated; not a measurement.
{"conductor": "PtAl (B20)", "space_group": "P2_13 (198)", "shape": "a free-standing (100) film with both faces ending in Al and Pt that, as cut, lies 0.92 Å above the next layer, of Al and Pt", "atoms_in_the_bare_cut's_repeat": "Al6Pt6", "cover_on_the_upper_face": "Cl", "nominal_thickness_nm_at_r²SCAN's_lattice": 0.73, "series": ["The (100) films of PtAl (B20) with both faces ending in Al and Pt that, as cut, lies 0.92 Å above the next layer, of Al and Pt, with Cl on the upper face", "Covers on the 0.73 nm (100) film of PtAl (B20) with both faces ending in Al and Pt that, as cut, lies 0.92 Å above the next layer, of Al and Pt"], "about": "The ballistic conductance counts the channels that are open along the current, with the atoms at rest. It's the most that this perfect periodic structure could pass, with ideal contacts, and isn't a resistivity: a real line conducts far less once it's longer than a mean free path, and roughness can scatter its surface's states most.", "method": "Plane-wave PAW DFT in VASP, in r²SCAN, PBEsol, RPBE and PBEsol+SOC, at 450 eV, with the datasets Al, Cl and Pt, about 13 Å of vacuum and no dipole correction. The structure is r²SCAN's, and in PBEsol and RPBE it's scaled evenly to that method's own bulk volume, without being relaxed again. PBEsol+SOC adds spin–orbit coupling to PBEsol's converged potential, without further self-consistency. The self-consistent run, which gives the work function, has a Gaussian smearing of 0.06 eV, and k-points that span 60 Å or more. In its fixed potential we took the bands and their slopes at 885 k-points in r²SCAN, on a mesh that is 2 times as fine near the Fermi level. Our own script then continued each level linearly across its cell of that mesh, found the chemical potential at 300 K, and averaged the number of open channels over the electrons' energies. The bulk's values are calculated likewise, along the same direction. The nominal thickness is that of a layer that holds the conductor's atoms at the bulk's mean volume for an atom. The adsorption energy is over the bare film and half of a molecule of Cl2, at 0 K and with no zero-point energy, so a negative one binds. 1 fΩ m² is 10⁻¹⁵ Ω m², and one quantum is 77.5 µS.", "structure_found_by": "It's a flat cut through the crystal. It keeps r²SCAN's bulk lattice along its plane, in the shortest repeat. PBEsol relaxed all its atoms, both as cut and from a shaken start with no symmetry. The shaken one ended no lower, to within 5 meV, so r²SCAN then relaxed the other. Longer repeats and other packings weren't searched, so it needn't be the lowest form, and a real film might reconstruct or break up. One Cl atom in each repeat was then set on the upper face at 6 places in turn, and the whole film was shaken and relaxed in PBEsol. Those ended up to 0.66 eV apart, and r²SCAN relaxed the lowest, in any symmetry that it nearly had and that cost it no energy. It did the same for the next that was over 0.02 eV higher, and this is the lower of the two. Other coverages, other orders and starts beneath the face weren't tried. The cover has one atom in each repeat of the bare film, or 4.2 per nm². It's perfectly ordered, so it changes the bands but scatters nothing. Its atoms lie 4.9 Å apart, in rows that are 4.9 Å apart and run at 0° to [010] and 90° to [001]. r²SCAN's relaxation has 0.1 eV of smearing, and k-points that span 40 Å or more. With those it also tried a start with parallel moments and one with mixed signs. No moment of 0.1 μB stayed that lowers the cell by 3 meV, so the final runs start with no spin.", "tests": "Our sums gave free electrons' exact conductance within 1% in one, two and three dimensions, but they can miscount at a node or a small gap, usually upwards, unless the mesh there is very fine. Several metals' bulk conductances are within about 1% of those that a second code, our DFT code, gave by another method, and CoSi's and CuAl2's within 3%. A finer mesh moved most tested bulks' by at most about 1%. In seven films, of Cu, Ru, Mo, NiAl, MoP, CoSi and NbAs, a cutoff of 600 eV, 5 Å more vacuum, denser k-points or a finer mesh for the bands moved r²SCAN's conductance by at most 1.1%, its excess energy by 0.4% and its work function by 0.03 eV (0.7%). ", "lab_check": "The conductance hasn't been checked against measurements. The work functions missed our check, on 24 clean faces of ten elements, in films of 1.5 nm or more, against Derry, Kern and Worth's recommended values (as arXiv:1902.07811 quotes them). On average r²SCAN's were 0.28 eV (5.9%) off, PBEsol's 0.20 eV (4.2%) and RPBE's 0.41 eV (8.7%), mostly too low, where our mark was 5%. Their changes between faces were 38 to 43% off, against a mark of 35%, though about 89% had the right sign.", "results": {"r²SCAN": {"ballistic_conductance_along": {"[010]": {"in_quanta_of_2e2_over_h_per_nm_of_width": 3.58, "per_area_of_the_cross_section_per_fOhm_m2": 0.379, "the_bulk's_per_fOhm_m2": 0.202, "over_the_bulk's": 1.87, "over_the_bare_film's": 0.814, "quanta_with_the_chemical_potential_shifted_by_eV": {"-0.2": 3.49, "-0.1": 3.55, "+0.1": 3.91, "+0.2": 4.3}, "conductivity_over_the_bulk's_if_all_states_had_one_lifetime": 1.71}, "[001]": {"in_quanta_of_2e2_over_h_per_nm_of_width": 3.48, "per_area_of_the_cross_section_per_fOhm_m2": 0.368, "the_bulk's_per_fOhm_m2": 0.202, "over_the_bulk's": 1.82, "over_the_bare_film's": 0.778, "quanta_with_the_chemical_potential_shifted_by_eV": {"-0.2": 3.55, "-0.1": 3.52, "+0.1": 3.72, "+0.2": 3.79}, "conductivity_over_the_bulk's_if_all_states_had_one_lifetime": 1.76}}, "density_of_states_at_the_chemical_potential_per_eV_and_atom_of_the_conductor": 0.24, "the_bulk's_density_of_states": 0.136, "mean_of_the_two_faces'_work_functions_eV": 5.15, "adsorption_energy_eV_per_atom": -2.18}, "PBEsol": {"lengths_scaled_by": 0.9981, "ballistic_conductance_along": {"[010]": {"in_quanta_of_2e2_over_h_per_nm_of_width": 3.56, "per_area_of_the_cross_section_per_fOhm_m2": 0.377, "the_bulk's_per_fOhm_m2": 0.209, "over_the_bulk's": 1.81, "over_the_bare_film's": 0.787, "quanta_with_the_chemical_potential_shifted_by_eV": {"-0.2": 3.55, "-0.1": 3.46, "+0.1": 3.94, "+0.2": 4.34}, "conductivity_over_the_bulk's_if_all_states_had_one_lifetime": 1.64}, "[001]": {"in_quanta_of_2e2_over_h_per_nm_of_width": 3.46, "per_area_of_the_cross_section_per_fOhm_m2": 0.368, "the_bulk's_per_fOhm_m2": 0.209, "over_the_bulk's": 1.76, "over_the_bare_film's": 0.752, "quanta_with_the_chemical_potential_shifted_by_eV": {"-0.2": 3.64, "-0.1": 3.48, "+0.1": 3.77, "+0.2": 3.8}, "conductivity_over_the_bulk's_if_all_states_had_one_lifetime": 1.69}}, "density_of_states_at_the_chemical_potential_per_eV_and_atom_of_the_conductor": 0.256, "the_bulk's_density_of_states": 0.149, "mean_of_the_two_faces'_work_functions_eV": 5.14, "adsorption_energy_eV_per_atom": -2.03}, "RPBE": {"lengths_scaled_by": 1.0133, "ballistic_conductance_along": {"[010]": {"in_quanta_of_2e2_over_h_per_nm_of_width": 3.71, "per_area_of_the_cross_section_per_fOhm_m2": 0.388, "the_bulk's_per_fOhm_m2": 0.232, "over_the_bulk's": 1.67, "over_the_bare_film's": 0.793, "quanta_with_the_chemical_potential_shifted_by_eV": {"-0.2": 3.83, "-0.1": 3.58, "+0.1": 4.09, "+0.2": 4.41}, "conductivity_over_the_bulk's_if_all_states_had_one_lifetime": 1.58}, "[001]": {"in_quanta_of_2e2_over_h_per_nm_of_width": 3.59, "per_area_of_the_cross_section_per_fOhm_m2": 0.375, "the_bulk's_per_fOhm_m2": 0.232, "over_the_bulk's": 1.62, "over_the_bare_film's": 0.783, "quanta_with_the_chemical_potential_shifted_by_eV": {"-0.2": 3.96, "-0.1": 3.6, "+0.1": 3.86, "+0.2": 3.81}, "conductivity_over_the_bulk's_if_all_states_had_one_lifetime": 1.61}}, "density_of_states_at_the_chemical_potential_per_eV_and_atom_of_the_conductor": 0.277, "the_bulk's_density_of_states": 0.185, "mean_of_the_two_faces'_work_functions_eV": 5.02, "adsorption_energy_eV_per_atom": -1.8}, "PBEsol+SOC": {"lengths_scaled_by": 0.9981, "ballistic_conductance_along": {"[010]": {"in_quanta_of_2e2_over_h_per_nm_of_width": 3.43, "per_area_of_the_cross_section_per_fOhm_m2": 0.364, "the_bulk's_per_fOhm_m2": 0.198, "over_the_bulk's": 1.84, "over_the_bare_film's": 0.837, "quanta_with_the_chemical_potential_shifted_by_eV": {"-0.2": 3.54, "-0.1": 3.29, "+0.1": 3.79, "+0.2": 4.22}, "conductivity_over_the_bulk's_if_all_states_had_one_lifetime": 1.76}, "[001]": {"in_quanta_of_2e2_over_h_per_nm_of_width": 3.15, "per_area_of_the_cross_section_per_fOhm_m2": 0.334, "the_bulk's_per_fOhm_m2": 0.198, "over_the_bulk's": 1.69, "over_the_bare_film's": 0.747, "quanta_with_the_chemical_potential_shifted_by_eV": {"-0.2": 3.56, "-0.1": 3.11, "+0.1": 3.45, "+0.2": 3.61}, "conductivity_over_the_bulk's_if_all_states_had_one_lifetime": 1.68}}, "density_of_states_at_the_chemical_potential_per_eV_and_atom_of_the_conductor": 0.259, "the_bulk's_density_of_states": 0.167}}, "agreement_on_the_conductance_per_area": {"[010]": {"range_across_methods_as_percent_of_their_mean": 6, "it_is": "above the bulk's in every method"}, "[001]": {"range_across_methods_as_percent_of_their_mean": 11, "it_is": "above the bulk's in every method"}}, "inside_the_film": {"about": "In r²SCAN. The shares of the conductance along [010] weigh each state by its projections on the atoms' spheres, which favour d orbitals.", "layers": 6, "spacings_of_the_top_layers_in_the_bulk_and_here_A": [[0.923, 0.857], [1.516, 1.546], [0.923, 0.871]], "the_cover": {"atoms_per_nm2": 4.2, "height_over_the_conductor's_highest_atom_A": 1.93, "bonds_within_1.25_times_its_shortest_A": {"Al": [2.19]}, "percent_of_the_conductance": 2.9}, "percent_of_the_conductance_by_layer_from_the_top": [["AlPt", 17.0], ["AlPt", 18.8], ["AlPt", 15.4], ["AlPt", 13.5], ["AlPt", 17.5], ["AlPt", 15.0]]}, "structure_in_r²SCAN": {"repeat_A": [[4.8774, 0.0, 0.0], [0.0, 4.8774, 0.0]], "currents'_directions": {"[010]": [1.0, 0.0, 0.0], "[001]": [0.0, 1.0, 0.0]}, "atoms_A": [["Pt", 6.665, 4.276, 7.54], ["Al", 5.786, 6.778, 7.517], ["Al", 4.239, 4.247, 8.229], ["Pt", 8.226, 6.686, 8.337], ["Pt", 5.726, 5.817, 9.886], ["Al", 6.709, 8.233, 9.873], ["Al", 8.176, 5.784, 10.762], ["Pt", 4.274, 8.273, 10.739], ["Pt", 6.65, 4.232, 12.251], ["Al", 5.769, 6.658, 12.343], ["Al", 4.208, 4.379, 13.277], ["Pt", 8.206, 6.726, 13.032], ["Cl", -0.705, -1.546, 15.204]]}, "run_times": ["r²SCAN relaxation of a bulk crystal, in VASP, 2 runs (8 atoms): 48 to 188 s each on 16 vCPUs (AMD EPYC).", "r²SCAN bands of a bulk crystal, in VASP (8 atoms): 1,477 s on 32 vCPUs (AMD EPYC).", "PBEsol relaxation of a bulk crystal, in VASP, 2 runs (8 atoms): 23 to 57 s each on 16 vCPUs (AMD EPYC, Intel Xeon).", "PBEsol bands of a bulk crystal, in VASP (8 atoms): 867 s on 32 vCPUs (Intel Xeon).", "RPBE relaxation of a bulk crystal, in VASP, 2 runs (8 atoms): 16 to 48 s each on 16 vCPUs (Intel Xeon).", "RPBE bands of a bulk crystal, in VASP (8 atoms): 452 s on 32 vCPUs (AMD EPYC).", "PBEsol bands with spin–orbit coupling of a bulk crystal, in VASP (8 atoms): 1,218 s on 32 vCPUs (Intel Xeon).", "PBEsol relaxation of a film, in VASP, 10 runs (12 to 13 atoms): 128 to 1,768 s each on 16 vCPUs (AMD EPYC, Intel Xeon).", "r²SCAN relaxation of a film, in VASP, 3 runs (12 to 13 atoms): 911 to 1,955 s each on 16 vCPUs (AMD EPYC).", "r²SCAN single point of a film, in VASP, 7 runs (12 to 13 atoms): 246 to 1,148 s each on 16 vCPUs (AMD EPYC, Intel Xeon).", "r²SCAN bands of a film, in VASP, 2 runs (12 to 13 atoms): 837 to 5,563 s each on 16 vCPUs (AMD EPYC).", "r²SCAN single point of a bulk crystal, in VASP (8 atoms): 227 s on 16 vCPUs (AMD EPYC).", "PBEsol bands of a film, in VASP, 2 runs (12 to 13 atoms): 658 to 2,958 s each on 16 vCPUs (AMD EPYC, Intel Xeon).", "PBEsol single point of a bulk crystal, in VASP (8 atoms): 63 s on 16 vCPUs (Intel Xeon).", "RPBE bands of a film, in VASP, 2 runs (12 to 13 atoms): 471 to 3,418 s each on 16 vCPUs (AMD EPYC, Intel Xeon).", "RPBE single point of a bulk crystal, in VASP (8 atoms): 135 s on 16 vCPUs (Intel Xeon).", "PBEsol bands with spin–orbit coupling of a film, in VASP, 2 runs (12 to 13 atoms): 2,704 to 5,131 s each on 16 vCPUs (AMD EPYC, Intel Xeon).", "PBEsol relaxation of a film, in VASP, which ended unfinished, 2 runs (13 atoms): 1,244 to 1,303 s each on 16 vCPUs (AMD EPYC, Intel Xeon).", "r²SCAN relaxation of a molecule, in VASP, 2 runs (2 atoms): 20 to 36 s each on 16 vCPUs (Intel Xeon).", "r²SCAN single point of a molecule, in VASP (2 atoms): 18 s on 16 vCPUs (AMD EPYC).", "PBEsol single point of a film, in VASP (12 atoms): 157 s on 16 vCPUs (AMD EPYC).", "PBEsol relaxation of a molecule, in VASP, 2 runs (2 atoms): 10 to 11 s each on 16 vCPUs (Intel Xeon).", "PBEsol single point of a molecule, in VASP (2 atoms): 6 s on 16 vCPUs (Intel Xeon).", "RPBE single point of a film, in VASP (12 atoms): 211 s on 16 vCPUs (Intel Xeon).", "RPBE relaxation of a molecule, in VASP, 2 runs (2 atoms): 8 to 14 s each on 16 vCPUs (AMD EPYC).", "RPBE single point of a molecule, in VASP (2 atoms): 9 s on 16 vCPUs (AMD EPYC)."]}